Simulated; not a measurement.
{"formula": "K2Mn2(SO4)3", "space_group": "P2_13", "property": "magnetic ordering temperature, exchange couplings and magnons", "method": {"name": "r²SCAN+U (U = 1.7 eV on Mn) fit to collinear orders' energies, with a classical Monte Carlo", "program": "The DFT code and UppASD 6.0.2", "known_error": "On oxides and fluorides with a U it was mostly too low, and came within a quarter of the measured ordering temperature for 7 of 9 in our first test but only 1 of 11 in a second, where it gave 0.1 to 2 times the measured one, and it was far too high for a ferromagnetic iodide."}, "notes": ["These values belong to the calculated collinear order, which may well not be the real one, and another order would have others.", "The couplings are from the energies of collinear orders, with the relaxed crystal held. 13 runs were made, in cells of up to 152 atoms. The k-meshes have 8 to 27 points.", "The model leaves out anisotropy, which can hold a collinear order against a small gain.", "The Curie–Weiss temperature is much rougher than an ordering temperature, and can have the wrong sign where couplings compete.", "A coupling's neighbours are the number of such pairs that an atom of its first site has, on average.", "With the same couplings, quantum spins S would have mean-field and Curie–Weiss temperatures (S + 1)/S times as large as these classical ones.", "With a U the couplings and magnons may still be too strong. Classical spins order too low, which can hide that in the temperature.", "An element's sites are numbered as they come in the structure.", "The remaining notes are on the crystal's structure and ground state.", "In our tests on oxides of divalent Mn or Ni, the gap in r²SCAN with a U was mostly too narrow, by up to 1.8 eV.", "r²SCAN+U can choose the wrong magnetic order, or give one to a crystal that really has none."], "caution": "Some of these results are doubtful; see the notes after them.", "values": {"neel_temperature_K": null, "mean_field_temperature_K": null, "curie_weiss_temperature_K": -19, "model_keeps_the_order": false, "magnon_bandwidth_meV": null, "mean_spins_with_what_they_induce_μB": {"Mn1": 5.0, "Mn2": 5.0}, "chief_couplings": [{"pair": "Mn1–Mn2", "distance_Å": 4.54, "neighbours": 1, "spins": "parallel", "J_meV": -0.52}, {"pair": "Mn1–Mn2", "distance_Å": 5.01, "neighbours": 3, "spins": "67% opposed", "J_meV": -0.21}, {"pair": "Mn1–Mn2", "distance_Å": 6.38, "neighbours": 3, "spins": "67% opposed", "J_meV": -0.57}, {"pair": "Mn1–Mn2", "distance_Å": 8.39, "neighbours": 3, "spins": "parallel", "J_meV": 0.0}, {"pair": "Mn2–Mn2", "distance_Å": 6.29, "neighbours": 6, "spins": "67% opposed", "J_meV": -0.28}, {"pair": "Mn1–Mn1", "distance_Å": 6.33, "neighbours": 6, "spins": "67% opposed", "J_meV": -0.44}]}, "structure": {"cell": {"a": 10.145}, "sites": [["K", "4a", 0.0519, 0.0519, 0.0519], ["K", "4a", 0.8155, 0.8155, 0.8155], ["Mn", "4a", 0.333, 0.333, 0.333], ["Mn", "4a", 0.5912, 0.5912, 0.5912], ["S", "12b", 0.0152, 0.2225, 0.3761], ["O", "12b", -0.0008, 0.0854, 0.3276], ["O", "12b", 0.0031, 0.0639, 0.7434], ["O", "12b", 0.0348, 0.8147, 0.2247], ["O", "12b", 0.0926, 0.8455, 0.7486]], "relaxed_in": "r²SCAN+U (U = 1.7 eV on Mn)", "starting_structure": "a measured one from the Crystallography Open Database"}, "ground_state": {"method": "r²SCAN+U", "program": "dft", "energy_above_hull_meV_per_atom": 0, "magnetic_order": "antiferromagnetic", "kind_of_order_is_decided_in_this_method": false}, "notes_on_the_results": {"notes": ["They are fitted to E = −Σ J e·e over pairs of unit vectors, so a positive J favours parallel spins. There are 7 couplings, out to 8.6 Å, which take in those of longer bonds. Of the couplings, 1 is too small to tell from none, and taken as none. The fit misses the energies by 0.00 meV per spin, where those energies span 3.0 meV per spin.", "All of one atom's couplings add up to: Mn1 +1.12, Mn2 +0.81 meV. In such a sum each counts as positive where it favours this order. In the model, parallel spins lie 3.0 meV per spin above this order, with the structure held.", "Cooled in UppASD, the model ends in a spiral or canted state, 0.25 meV per spin below this order. That gain is 34.0% of the cooled state's energy. In that state the Mn1–Mn2 pairs at 6.38 Å that are opposed in this order have a mean cosine of −0.10, and the Mn1–Mn2 pairs at 6.38 Å that are parallel in this order have a mean cosine of −0.58.", "In a classical Monte Carlo (UppASD) the cooled state orders at 1.1 K, against 5.8 K in mean field. Since that state isn't the collinear order that was calculated, neither of its temperatures is given as a value. Many other orders have almost the same energy, and the order in which the simulated sample began may only be frozen in, so the Monte Carlo's figure is an upper bound.", "The remaining notes are on the crystal's structure and ground state.", "The magnetic order is undecided, since the lowest states are too close to rank with confidence."]}, "run_times": {"this_property": ["r²SCAN+U single point, 13 runs (spin-polarised): from 30 s (76 atoms, 3×3×3 k-mesh) to 3.6 min (152 atoms, 8 k-points) on 16 vCPUs, summing to 20 min.", "UppASD, classical Heisenberg Monte Carlo temperature scan with the model's ground state (8 spins and 64 couplings per cell, supercells of some thousands of spins): 21 s on 16 vCPUs (AMD EPYC).", "Together these used 5.5 vCPU-hours."]}}